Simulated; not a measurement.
{"formula": "Tl3Ba2PaS6", "space_group": "C2/m", "property": "electric field gradients and quadrupole couplings", "method": {"name": "r²SCAN+rVV10", "program": "dft", "known_error": "In our tests on 74 crystals, 83 quadrupole couplings of various elements lay typically 10% from the measured ones, and within 25% four times in five, though small ones can be far off."}, "notes": ["The gradients are for atoms at rest. Vzz is the tensor's principal value of largest size. A coupling is the size of eQVzz/h, for the isotope's tabulated quadrupole moment Q (Stone, IAEA, INDC(NDS)-0833, 2021). A site's number counts its element's sites in the structure's order. The gradients are calculated with harder PAW data than usual, which can change the gradients at elements other than Pa by about a tenth.", "Spin–orbit coupling is left out, which can move the gradients at and beside Tl and Pa. In our tests it moved some heavy elements' by next to nothing, and Bi's in Bi₂Se₃ by over half.", "The remaining notes are on the crystal's structure and ground state.", "Few compounds of Pa have been made, so a missing competing phase is likelier than usual.", "The gap in r²SCAN+rVV10 is typically 20 to 30% too narrow, by our tests.", "With spin–orbit coupling a gap in r²SCAN+rVV10 is usually too narrow, so it needn't be nearer the real one than the gap without."], "values": {"sites": {"Tl1": {"Vzz_1e21_V_per_m2": 14.6, "asymmetry": 0.5}, "Tl2": {"Vzz_1e21_V_per_m2": -5.12, "asymmetry": 0.75}, "Ba": {"Vzz_1e21_V_per_m2": 7.07, "asymmetry": 0.36, "isotope": "137Ba", "quadrupole_coupling_size_MHz": 40.3, "highest_NQR_line_MHz": 20.6}, "Pa": {"Vzz_1e21_V_per_m2": 8.04, "asymmetry": 0.01, "Vzz_axis": "towards a neighbouring S"}, "S1": {"Vzz_1e21_V_per_m2": -1.33, "asymmetry": 0.62, "isotope": "33S", "quadrupole_coupling_size_MHz": 2.24, "highest_NQR_line_MHz": 1.19}, "S2": {"Vzz_1e21_V_per_m2": -1.54, "asymmetry": 0.36, "isotope": "33S", "quadrupole_coupling_size_MHz": 2.59, "highest_NQR_line_MHz": 1.32}}}, "structure": {"cell": {"a": 7.651, "b": 13.155, "c": 7.567, "beta": 109.02}, "sites": [["Tl", "2a", 0, 0, 0], ["Tl", "4g", 0, 0.3357, 0], ["Ba", "4h", 0, 0.1664, 0.5], ["Pa", "2d", 0, 0.5, 0.5], ["S", "4i", 0.2868, 0, 0.7236], ["S", "8j", 0.2132, 0.3576, 0.7091]], "relaxed_in": "r²SCAN+rVV10", "starting_structure": "a calculated one from the Alexandria database"}, "ground_state": {"method": "r²SCAN+rVV10", "program": "dft", "energy_above_hull_meV_per_atom": 0, "magnetic_order": "none"}, "run_times": {"this_property": ["r²SCAN+rVV10 single point with electric field gradients (12 atoms, 5×5×5 k-mesh, 800 eV cutoff): 39 s on 16 vCPUs (Intel Xeon)."]}}